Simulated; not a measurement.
{"formula": "SiO2", "space_group": "C222", "property": "piezoelectric response", "method": {"name": "r²SCAN, from the Berry phases and stresses of strained cells, the Born charges and the vibrations at Γ, at 0 K", "program": "dft", "known_error": "In our tests of r²SCAN on three crystals like wurtzite, d₃₃ was 2 to 20% from the measured one, and a soft crystal's coefficients, or those whose electrons' and atoms' parts largely cancel, can be much further off."}, "notes": ["The coefficients are the independent ones of one domain, in Voigt's notation, with x along a and y in the plane of a and b. e is for a held strain, and d for a free crystal. Both change sign in the inverted crystal.", "The remaining notes are on the crystal's structure and ground state.", "The gap in r²SCAN is typically 20 to 30% too narrow, by our tests."], "caution": "Some of these results are doubtful; see the notes after them.", "values": {"largest_longitudinal_e_C_per_m2": 0.01, "largest_longitudinal_d_pC_per_N": 0.1, "largest_shear_d_pC_per_N": 0.5, "size_of_hydrostatic_d_pC_per_N": 0.0, "largest_longitudinal_g_mV_m_per_N": 5.0, "largest_thickness_coupling_k2_percent": 0.0, "largest_shear_thickness_coupling_k2_percent": 0.0, "largest_clamped_film_e31f_C_per_m2": 0.02, "largest_harvesting_figure_GPa": 0.02, "e_C_per_m2": {"e14": 0.0, "e25": -0.02, "e36": 0.0}, "d_pC_per_N": {"d14": -0.2, "d25": -0.5, "d36": 0.0}, "elastic_constants_GPa": {"C11": 64.3, "C12": 33.3, "C13": -11.4, "C22": 83.3, "C23": -21.4, "C33": 53.2, "C44": 10.4, "C55": 44.4, "C66": 17.4}}, "structure": {"cell": {"a": 16.459, "b": 20.191, "c": 5.041}, "sites": [["Si", "8l", 0.0927, 0.1204, 0.5584], ["Si", "8l", 0.0922, 0.2782, 0.5646], ["Si", "8l", 0.1857, 0.0756, 0.0547], ["Si", "8l", 0.1883, 0.3113, 0.066], ["O", "4e", 0.2106, 0, 0], ["O", "4h", 0, 0.0998, 0.5], ["O", "4h", 0, 0.2988, 0.5], ["O", "4k", 0.25, 0.25, 0.0344], ["O", "8l", 0.1037, 0.1994, 0.5276], ["O", "8l", 0.1135, 0.3008, 0.8631], ["O", "8l", 0.1136, 0.0984, 0.8575], ["O", "8l", 0.1535, 0.0836, 0.3556], ["O", "8l", 0.1536, 0.3152, 0.3643], ["O", "8l", 0.2348, 0.3796, 0.0033]], "relaxed_in": "r²SCAN", "starting_structure": "a calculated one from the Materials Project"}, "ground_state": {"method": "r²SCAN", "program": "dft", "energy_above_hull_meV_per_atom": 13, "magnetic_order": "none"}, "notes_on_the_results": {"notes": ["The longitudinal e is largest in size along (x, y, z) = (0.58, 0.58, 0.58), at −0.01 C/m². Of that, +0.01 comes from the electrons with the atoms held, and −0.02 from the atoms' shifts.", "A plate's most nearly longitudinal thickness vibration has a coupling k² of under 0.1%, however the plate is cut. A shear thickness vibration's k² is under 0.1% in any cut.", "In a film that its substrate holds in the plane, the transverse coefficient e₃₁,f, which is the charge on its faces for a stretch in the plane, is up to 0.02 C/m² in size, with the film's normal along b. The harvesting figure e₃₁,f²/ε is under 0.1 GPa.", "In size, the largest longitudinal d is 0.1 pC/N, along (x, y, z) = (0.58, 0.58, 0.58). The largest voltage coefficient g of a plate with electrodes on its faces, which is d over the free crystal's permittivity, both along its normal, is 5.0 mV m/N, along (x, y, z) = (0.58, 0.58, 0.57). The largest shear coefficient of any cut is 0.5 pC/N in size, with the field along b, and the shear in the plane normal to the field. The crystal isn't polar, so an equal pressure on all sides gives no polarisation.", "No total e here reaches 0.1 C/m², and two programs' values can differ by 0.02 C/m², so e and the figures that follow from it are rough.", "The remaining notes are on the crystal's structure and ground state.", "The crystal lies 13 meV per atom above another structure of this formula, a measured one (COD 9005017) in space group P3_221."]}, "run_times": {"this_property": ["r²SCAN DFPT Γ-point phonons, permittivity and Born charges with their ground state (48 atoms, 12 k-points, further k-points of its own for the field's response): 2.4 min on 16 vCPUs (AMD EPYC).", "r²SCAN single point with Berry-phase polarisation, 7 runs (48 atoms, 20 k-points): 8 to 25 s each on 16 vCPUs, summing to 2.3 min.", "Together these used 75 vCPU-minutes."]}}